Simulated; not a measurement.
{"formula": "La7Pd3", "space_group": "P6_3mc", "property": "surface energy and work function", "of": {"face": "(0 0 0 1)", "terminations": ["La, with 3 La at 0.10 Å beneath it as cut", "3 Pd, with 3 La at 0.30 Å beneath it as cut"]}, "method": {"name": "r²SCAN on a slab", "program": "dft", "known_error": "In our r²SCAN tests, work functions were 0.2 eV too low on average and up to 0.7 (37 faces of 16 crystals), and five elements' mean surface energies within 21% of measurement; compounds' are untested."}, "notes": ["The surface stress is rough: in our test on one face of a metal, it went from 0.8 to 1.9 N/m with the mesh and the thickness.", "The cut breaks 19.4 La–La (3.57 to 4.01 Å) and 16.2 La–Pd (3.05 to 3.79 Å) bonds per nm², for the two new faces together.", "The slab's two sides differ, so its energy and stress are their means, and any pair of numbers is in the order of the terminations.", "The slab is bare and stoichiometric. A learned potential (PET-OMat) chose its cut and starting positions, from which r²SCAN relaxed it, with its middle held. A reconstruction may have been missed, and no other thickness was tried."], "structure": {"cell": {"a": 10.355, "c": 6.633}, "sites": [["La", "2b", "1/3", "2/3", 0], ["La", "6c", 0.1253, 0.8747, 0.215], ["La", "6c", 0.4634, 0.5366, 0.5159], ["Pd", "6c", 0.1883, 0.8117, 0.7599]], "relaxed_in": "r²SCAN", "starting_structure": "a calculated one from the Materials Project", "slab": {"atoms": 40, "thickness_A": 13.3, "surface_cell": {"a": 10.35, "b": 10.35, "gamma": 120.0}}}, "values": {"mean_surface_energy_J_per_m2": 0.89, "work_function_eV": [2.75, 3.29], "mean_tensile_surface_stress_averaged_over_directions_N_per_m": 0.0, "outer_atoms_move_out_from_slab_middle_A": [{"La": -0.6}, {"Pd": -0.45}]}, "ground_state": {"method": "r²SCAN", "program": "dft", "energy_above_hull_meV_per_atom": 0, "magnetic_order": "none"}, "notes_on_the_results": {"notes": ["Another cut of this face gives 0.89 J/m², as the mean of its two sides."]}, "run_times": {"this_property": ["The learned potential PET-OMat, first guess at the structure, which DFT may not use (20 atoms): 13 s on 4 vCPUs (AMD EPYC).", "The learned potential PET-OMat, screening and relaxations of candidate slabs, 3 runs (at most 112 atoms): from 81 s (1 face) to 3.3 min (11 faces) on 16 vCPUs (AMD EPYC), summing to 6.8 min.", "r²SCAN relaxation in a fixed cell, 5 runs (40 atoms, cell with vacuum): from 77 s (16 k-points, 6 steps) to 3.4 min (24 k-points, 7 steps) on 16 vCPUs (AMD EPYC), summing to 11 min.", "r²SCAN single point, 8 runs: from 50 s (20 atoms, 360 k-points) to 3.0 min (40 atoms, 36 k-points, cell with vacuum) on 16 vCPUs (AMD EPYC), summing to 16 min.", "Together these used 9.0 vCPU-hours.", "These runs were for 5 cuts of its faces together."]}}